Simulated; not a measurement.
{"formula": "Rb8Sb2Se", "space_group": "Immm", "property": "spin–orbit splittings at the band edges", "method": {"name": "r²SCAN with spin–orbit coupling", "program": "dft", "known_error": "In our tests on 11 semiconductors with no atom heavier than tellurium, r²SCAN's split-off energies were typically 5% under the measured ones (in Carrier and Wei, arXiv:cond-mat/0403409), while its gaps are usually too narrow, and its spin splittings have had only one test against measurement (Sakano et al., arXiv:1205.3005)."}, "notes": ["The bands, and so the gap, were made self-consistent with spin–orbit coupling, with no atom moved.", "The crystal has an inversion, which with time reversal keeps every level twofold, so no band's spins are split.", "Coordinates of k are in the reciprocal axes of the conventional cell.", "The remaining notes are on the crystal's structure and ground state.", "Without spin–orbit coupling, a narrow gap in r²SCAN+rVV10 of a compound of Sb, Te, Hg or Tl can be too wide as well as too narrow."], "values": {"r²SCAN_gap_without_the_coupling_eV": 0.77, "r²SCAN_gap_with_the_coupling_eV": 0.72, "valence_top_at": "near k = (0.33, 0, 1)", "conduction_bottom_at": "Γ", "valence_spin_splitting_meV": 0, "valence_spin_splitting_coefficient_α_eV_Å": 0, "conduction_spin_splitting_meV": 0, "conduction_spin_splitting_coefficient_α_eV_Å": 0}, "structure": {"cell": {"a": 6.119, "b": 8.286, "c": 18.521}, "sites": [["Rb", "4g", 0, 0.2593, 0], ["Rb", "4i", 0, 0, 0.195], ["Rb", "8l", 0, 0.2448, 0.3562], ["Sb", "4j", 0.5, 0, 0.3228], ["Se", "2b", 0, 0.5, 0.5]], "relaxed_in": "r²SCAN+rVV10", "starting_structure": "a calculated one from the Alexandria database"}, "ground_state": {"method": "r²SCAN+rVV10", "program": "dft", "energy_above_hull_meV_per_atom": 12, "magnetic_order": "none"}, "notes_on_the_results": {"notes": ["Without the coupling, neither edge is a threefold level that lies clear of the other bands, so no split-off energy is given."]}, "run_times": {"this_property": ["r²SCAN single point, 2 runs (11 atoms): 5 s (24 k-points) and 9 s (72 k-points) on 4 vCPUs (AMD EPYC).", "r²SCAN single point with band energies (11 atoms, 48 k-points, bands at 63 k-points): 9 s on 16 vCPUs (AMD EPYC).", "r²SCAN single point with band energies (11 atoms, 48 k-points, bands at 11 k-points): 10 s on 4 vCPUs (AMD EPYC).", "r²SCAN+SOC single point with band energies (11 atoms, 36 k-points, with a search for the band edges over many further k-points): 12 s on 16 vCPUs (AMD EPYC).", "Together these used 7.2 vCPU-minutes."]}}